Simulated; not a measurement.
{"formula": "WO2", "space_group": "P2_1/c", "property": "Bader charges", "method": {"name": "r²SCAN+U (U = 3 eV on W), with Bader's analysis of the density", "program": "our DFT code", "known_error": "In our tests on over 100 crystals, our DFT code's and VASP's mean charges of an element differed by 0.01 e in the median, and by about 0.3 e at most, in perchlorates, where our DFT code's match a calculation with all the electrons."}, "notes": ["A Bader charge is not an oxidation state: in a salt it's usually smaller, and in an alloy it also counts how the atoms share the space.", "Our own script averages the atoms' charges, and gives any maximum of the density on a bond between two like atoms of a non-metal or metalloid to those atoms.", "The values leave out spin–orbit coupling.", "The remaining notes are on the crystal's structure and ground state.", "A real form can lie above another if it is made at high pressure or temperature. DFT can also misrank two forms, as r²SCAN puts rutile above anatase, and hcp Co above bcc.", "The gap in r²SCAN+U may be too narrow, but a U on Mo or W can also open a gap in a crystal that is really a metal.", "The magnetic orders were compared without spin–orbit coupling, which is strong on W, and can change which is lowest.", "r²SCAN+U can choose the wrong magnetic order, or give one to a crystal that really has none.", "A U can give moments to a compound with one d electron that really has none, as it does the metal SrVO₃, and VO₂, whose ions really pair."], "caution": "The crystal's structure or ground state is in some doubt; see the notes after the results.", "structure": {"cell": {"a": 5.747, "b": 4.896, "c": 5.686, "beta": 121.09}, "sites": [["W", "4e", 0.2359, 0.0082, 0.0148], ["O", "4e", 0.1076, 0.7168, 0.7311], ["O", "4e", 0.3938, 0.1987, 0.8015]], "relaxed_in": "r²SCAN+U (U = 3 eV on W)", "starting_structure": "a calculated one from the Open Quantum Materials Database"}, "values": {"mean_charges_e": {"W": 2.47, "O": -1.24}, "mean_basin_volumes_Å3": {"W": 10.6, "O": 11.8}}, "ground_state": {"method": "r²SCAN+U", "program": "our DFT code", "energy_above_hull_meV_per_atom": 10, "magnetic_order": "antiferromagnetic", "kind_of_order_is_decided_in_this_method": false}, "notes_on_the_results": {"notes": ["The remaining notes are on the crystal's structure and ground state.", "The crystal lies 10 meV per atom above another structure of this formula, one from the Materials Project in space group P4_2/mnm.", "One compound that might be among its lowest competing phases, W₈O₂₁ (from the Materials Project, space group Pbam, with 116 atoms in its primitive cell), went uncalculated, so the energy above the hull may be too low.", "The lowest calculated mixture of competing phases rests on the fitted energy of W, with which that metal's compounds are usually off by 0.1 eV for each of its atoms, and seldom by over 0.3. Alloys and other metal-rich compounds of W are left out in r²SCAN+U, and one of them might lower the mixture.", "The magnetic order is undecided, since a last start reached a state below the one that is given, and no other orders were tried there.", "Relaxed from the opposed order's symmetrised structure, with the net moment held at 8 μB in the primitive cell, the crystal reaches a state with parallel spins that lies 29 meV per W below the state that is given.", "A U works against bonds between atoms of Mo or W, and favours moments in their place: in our tests with r²SCAN, it removed the pairs of MoO₂'s measured structure, and took the real La₂Mo₂O₇ from 9 to 67 meV per atom above the hull. This crystal has such bonds, so its energy above the hull is probably too high. Here such atoms have moments and lie near enough to bond, so those moments, the structure and any gap may be false."]}, "run_times": {"this_property": ["Our DFT code, r²SCAN+U single point with Bader charges (24 atoms, 144 k-points, spin-polarised): 52 s on 16 vCPUs (AMD EPYC)."]}}